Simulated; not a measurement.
{"formula": "Ca3Al2N4", "space_group": "P2_1/c", "property": "band gap", "method": {"name": "HSE06, without phonons or spin–orbit coupling, but for the values that name the coupling", "program": "dft", "known_error": "In our tests on 150 semiconductors to which it gave 1 to 4 eV, HSE06 missed the measured gap by 0.3 eV on average, and was up to about 1 eV too narrow in ionic ones."}, "notes": ["HSE06's band edges were sought on its k-mesh, at points where the ground state's bands lie at or near their edges, and where its own levels pointed to a narrower gap. So a place that symmetry doesn't fix is usually taken from those bands, and is only rough.", "Coordinates of k are in the reciprocal axes of the conventional cell."], "values": {"band_gap_eV": 3.42, "gap_type": "indirect", "valence_top_at": "near k = (0.09, 0.33, 0.11)", "conduction_bottom_at": "Γ", "least_direct_gap_eV": 3.5, "least_direct_gap_at": "Γ", "band_gap_with_spin_orbit_eV": 3.42}, "structure": {"cell": {"a": 9.542, "b": 5.779, "c": 9.525, "beta": 111.7}, "sites": [["Ca", "4e", 0.0345, 0.1532, 0.1709], ["Ca", "4e", 0.3173, 0.6199, 0.8994], ["Ca", "4e", 0.4493, 0.0954, 0.8154], ["Al", "4e", 0.1192, 0.6107, 0.1086], ["Al", "4e", 0.2414, 0.1428, 0.9886], ["N", "4e", 0.1011, 0.1017, 0.4482], ["N", "4e", 0.1994, 0.011, 0.7981], ["N", "4e", 0.2032, 0.5983, 0.6056], ["N", "4e", 0.4384, 0.2383, 0.5632]], "relaxed_in": "r²SCAN", "starting_structure": "a measured one from the Crystallography Open Database"}, "ground_state": {"method": "r²SCAN", "program": "dft", "energy_above_hull_meV_per_atom": 0, "band_gap_eV": 2.85, "magnetic_order": "none"}, "notes_on_the_results": {"notes": ["Spin–orbit coupling doesn't change the gap in r²SCAN on this structure, and so is taken not to change HSE06's."]}, "run_times": {"this_property": ["HSE06 single point with band energies (36 atoms, 24 k-points, bands at 7 k-points): 43 s on 32 vCPUs (AMD EPYC).", "r²SCAN+SOC single point with band energies (36 atoms, 24 k-points, with a search for the band edges over many further k-points): 29 s on 16 vCPUs (AMD EPYC).", "Together these used 31 vCPU-minutes.", "Of these, the runs added for a study of the band edges with spin–orbit coupling (methods run: r²SCAN+SOC) used 7.7 vCPU-minutes.", "A calculation may also rest on runs that weren't added for it."]}}